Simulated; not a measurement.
{"material": "I4/mcm Mo₂B(001) on P6/mmm LaCu₂(10-11)", "family": "joints between two conductors", "design": {"substrate": "LaCu2", "film": "Mo2B", "fit": 1}, "method": "One abrupt interface between two stoichiometric slabs in vacuum, at 0 K, with the film strained to the substrate. Indices are on the axes of each space group's standard setting. Each crystal was relaxed beforehand in r²SCAN+rVV10 in VASP. The learned potential PET-MAD ranked its faces and endings, and with D3 chose the arrangement, and but for magnetic metals and some other magnets set the film's thinning and inner displacements and each slab's far face, which DFT holds as they are. r²SCAN+rVV10 in our DFT code (PAW, 480 eV, dipole correction) relaxed up to 6 Å on each side of the interface, and the same atoms of each slab alone, for up to three pairs of endings. The values are those of the pair with the highest work of separation less the cost of its two cuts, which is the potential's less what the bare slabs gain in DFT.", "check_against_measurements": {"summary": "The works were compared with published values for 30 pairs. The 6 pairs of solid elements, whose values rest on estimated surface energies, were 0.27 J/m² off (root mean square), but the 24 of a metal on a carbide, nitride or boride, mostly measured as liquid drops and then raised by 28% (the median by which the solid metals' calculated surface energies exceed their liquids' measured surface tensions), were 1.3 J/m² too high on average, and their differences hardly beat predicting none (1.15 against 1.26 J/m²). The work functions of 41 faces, nearly all of elements, were 0.31 eV off, and 0.11 eV too low on average. Works between other compounds, and the distance, are unchecked. About a fifth of the library was added after this comparison: most of its magnets, ordered alloys and semimetals, every crystal of over 24 atoms, and those with Pr, Nd or a noble gas.", "properties": {"work of separation": {"bar": "missed, with an error in a change of 1.18 J/m², against a bar of 0.45 and 1.44 for predicting no change", "least_change_taken_as_resolved": "1.45 J/m²"}, "contact potential": {"bar": "missed, with an error in a change of 0.41 eV, against a bar of 0.30 and 0.82 for predicting no change", "least_change_taken_as_resolved": "0.45 eV"}}}, "warnings": ["Nothing tests how far the two crystals would react in time, or whether this interface could be grown. Other faces, endings or oxygen contents can give very different values."], "substrate": {"formula": "LaCu2", "space_group": "P6/mmm", "lattice_lengths_A": [4.283, 4.283, 3.848], "face": "(10-11)", "cells_in_the_ending": 1, "outer_planes_before_relaxing": "Cu, La at 0.4 Å, Cu at 0.9 Å, Cu at 2.7 Å", "on_the_relaxed_bare_face": "each element's outermost atom lies at a depth of 0.0 Å for Cu and 0.2 Å for La", "bare_work_function_eV": 3.18}, "film": {"formula": "Mo2B", "space_group": "I4/mcm", "lattice_lengths_A": [5.533, 5.533, 4.753], "face": "(001)", "cells_in_the_ending": 1, "outer_planes_before_relaxing": "Mo₄, B₂ at 1.2 Å, Mo₄ at 2.4 Å", "on_the_relaxed_bare_face": "each element's outermost atom lies at a depth of 0.0 Å for Mo and 0.8 Å for B", "note": "The lattice lengths are the unstrained crystal's, and the bare levels the strained film's.", "bare_work_function_eV": 4.94}, "fit": "3 cells of Mo₂B(001) on 4 of LaCu₂(10-11), with [010] along [11-2-3], in 91.6 Å² and 150 atoms; the film is strained by +4.5% and −4.6% in the plane and −0.1% along its normal", "values": {"work_of_separation_J_per_m2": 3.17, "shortest_distance_across_A": 2.49, "contact_potential_eV": 1.76}, "standard_errors": {"work_of_separation_J_per_m2": 0.04, "contact_potential_eV": 0.11, "shortest_distance_across_A": 0.23}, "definitions": {"work_of_separation_J_per_m2": "The energy to part the interface into two relaxed slabs, with the film still strained.", "shortest_distance_across_A": "The shortest distance between an atom of the substrate and one of the film.", "contact_potential_eV": "The film's work function less the substrate's, on the bare faces that join.", "standard_errors": "Rough allowances for tied endings, a field in a slab, charge in r²SCAN's bands or a semimetal's gap on the k-mesh. They aren't statistical, and leave out the method's own error."}, "search": ["the learned potential PET-MAD, with D3's dispersion, relaxed 30 placings of 3 pairs of endings, and has a work of separation of 3.26 J/m² for this one", "LaCu₂ ends, before relaxing and in one cell of its face, in Cu, La at 0.4 Å, Cu at 0.9 Å, Cu at 2.7 Å", "Mo₂B ends, before relaxing and in one cell of its face, in Mo₄, B₂ at 1.2 Å, Mo₄ at 2.4 Å"], "other_endings": ["in the same DFT with Mo₂B ending in B₂, Mo₄ at 1.2 Å, B₂ at 2.4 Å, which ranks 0.12 J/m² behind: contact potential +1.97 eV and work of separation 3.09 J/m², with a bare work function of 5.16 eV for Mo₂B and B–Cu nearest across (its joined cell's furthest atom, of B, moved 0.63 Å)", "in the same DFT with Mo₂B ending in B, Mo₄ at 1.2 Å, B₂ at 2.4 Å (the cut goes through a plane of B₂, and leaves it partly filled, with B), which ranks 0.24 J/m² behind: contact potential +1.81 eV and work of separation 3.01 J/m², with a bare work function of 4.99 eV for Mo₂B and B–Cu nearest across (its joined cell's furthest atom, of Cu, moved 0.98 Å)", "another pair of endings ties with the first, in this ranking or in the potential's alone, so its values could have come first"], "bonding": "shortest distance across 2.49 Å (Mo–Cu, the film's atom first); contacts within 1.17 times their covalent radii and 0.7 Å of both atoms' shortest: Mo–Cu 29.5 per nm² at 2.49–3.10 Å, Mo–La 8.7 per nm² at 2.89–3.37 Å, B–La 1.1 per nm² at 3.39 Å", "structure": {"cell_A": [[-2.142, 5.345, 0.0], [-14.992, -5.345, 0.0], [0.0, 0.0, 38.4]], "symbols": "Cu La Cu Cu La Cu Cu La Cu Cu La Cu Cu La Cu Cu La Cu Cu La Cu Cu La Cu Cu La Cu Cu La Cu Cu La Cu Cu La Cu Cu La Cu Cu La Cu Cu La Cu Cu La Cu Cu La Cu Cu La Cu Cu La Cu Cu La Cu B B Mo Mo Mo Mo B B Mo Mo Mo Mo B B Mo Mo Mo Mo B B Mo Mo Mo Mo B B Mo Mo Mo Mo B B Mo Mo Mo Mo B B Mo Mo Mo Mo B B Mo Mo Mo Mo B B Mo Mo Mo Mo B B Mo Mo Mo Mo B B Mo Mo Mo Mo B B Mo Mo Mo Mo B B Mo Mo Mo Mo B B Mo Mo Mo Mo B B Mo Mo Mo Mo", "substrate_atoms": 60, "positions_from_the_learned_potential_A": [[-8.57, -3.04, 7.68], [-8.57, 0.13, 7.8], [-6.43, -2.09, 8.3], [-6.42, -0.14, 9.88], [-8.57, -2.41, 10.52], [-8.57, 0.73, 10.82], [-8.57, 2.44, 12.64], [-10.71, 0.2, 13.08], [-8.57, -2.05, 13.53], [-8.55, -0.15, 15.1], [-8.63, 2.85, 15.77], [-10.72, 0.49, 16.21], [-10.74, 1.54, 18.4], [-13.3, 0.27, 18.15], [-8.74, 2.77, 18.97], [-6.43, 2.3, 7.68], [-4.29, 0.13, 7.8], [-4.29, 3.25, 8.3], [-2.14, -0.14, 9.88], [-6.43, 2.94, 10.52], [-4.28, 0.73, 10.82], [-4.28, 2.44, 12.64], [-6.42, 0.2, 13.08], [-6.42, 3.3, 13.53], [-4.25, -0.11, 15.14], [-4.24, 3.02, 15.75], [-6.39, 0.95, 15.92], [-6.2, 2.39, 18.19], [-8.23, -0.11, 17.95], [-4.27, 4.0, 18.95], [-2.15, 2.3, 7.68], [-15.0, -5.21, 7.8], [-15.0, -2.09, 8.3], [-14.99, -0.14, 9.88], [-2.14, 2.94, 10.52], [-14.99, -4.62, 10.82], [-14.99, -2.91, 12.64], [-2.14, 0.2, 13.08], [-2.14, 3.3, 13.53], [-2.19, 5.3, 15.08], [-15.03, -2.37, 15.68], [-2.14, 0.79, 16.34], [-2.68, 2.2, 18.35], [-4.59, -0.07, 17.99], [-15.37, -2.76, 18.71], [-12.86, -3.04, 7.68], [-12.86, 0.13, 7.8], [-10.72, -2.09, 8.3], [-10.71, -0.14, 9.88], [-12.85, -2.41, 10.52], [-12.85, 0.73, 10.82], [-10.71, -2.91, 12.64], [-14.99, 0.2, 13.08], [-12.85, -2.05, 13.53], [-12.88, -0.18, 15.2], [-10.66, -2.45, 15.79], [-12.87, -4.36, 15.91], [-12.98, -2.77, 18.26], [-16.81, -0.16, 17.92], [-10.77, -1.2, 18.63], [-15.48, -2.9, 30.67], [-4.06, 4.23, 30.72], [-1.79, 0.94, 30.01], [-14.18, -1.39, 30.01], [-2.03, 3.9, 30.03], [-13.94, -4.34, 30.03], [-4.06, 4.23, 28.91], [-15.48, -2.9, 28.77], [-15.33, -0.79, 27.67], [-0.65, 0.34, 27.67], [-13.42, -3.26, 27.68], [-2.56, 2.81, 27.68], [-15.48, -2.9, 26.67], [-4.06, 4.23, 26.28], [-1.77, 1.02, 25.3], [-14.2, -1.47, 25.29], [-1.97, 3.87, 25.29], [-14.0, -4.33, 25.28], [-4.05, 4.23, 24.34], [-15.48, -2.91, 23.89], [-15.33, -0.79, 22.92], [-0.66, 0.31, 22.9], [-13.4, -3.29, 22.89], [-2.57, 2.79, 22.88], [-15.49, -2.93, 21.91], [-4.06, 4.18, 21.5], [-1.7, 0.95, 20.53], [-14.28, -1.51, 20.58], [-2.02, 3.79, 20.58], [-13.97, -4.29, 20.58], [-10.49, -1.11, 30.67], [-14.06, 0.66, 30.72], [-11.79, -2.62, 30.01], [-9.18, 0.39, 30.01], [-12.03, 0.33, 30.03], [-8.95, -2.56, 30.03], [-14.05, 0.67, 28.91], [-10.49, -1.12, 28.77], [-10.34, 0.99, 27.67], [-10.64, -3.22, 27.67], [-8.42, -1.48, 27.68], [-12.55, -0.75, 27.68], [-10.49, -1.11, 26.67], [-14.05, 0.67, 26.28], [-11.77, -2.55, 25.3], [-9.21, 0.32, 25.3], [-11.97, 0.32, 25.29], [-9.01, -2.54, 25.29], [-14.06, 0.66, 24.32], [-10.49, -1.11, 23.9], [-10.33, 1.02, 22.91], [-10.65, -3.23, 22.94], [-8.4, -1.46, 22.92], [-12.58, -0.77, 22.93], [-10.47, -1.13, 21.96], [-14.03, 0.66, 21.49], [-11.7, -2.49, 20.59], [-9.34, 0.38, 20.58], [-11.93, 0.36, 20.66], [-8.97, -2.44, 20.53], [-5.49, 0.67, 30.67], [-9.06, 2.45, 30.72], [-6.79, -0.84, 30.01], [-4.18, 2.17, 30.01], [-7.03, 2.12, 30.03], [-3.95, -0.78, 30.03], [-9.06, 2.45, 28.91], [-5.49, 0.67, 28.77], [-5.34, 2.77, 27.67], [-5.64, -1.44, 27.67], [-3.42, 0.31, 27.68], [-7.56, 1.03, 27.68], [-5.49, 0.67, 26.67], [-9.06, 2.45, 26.28], [-6.78, -0.76, 25.31], [-4.2, 2.1, 25.31], [-6.97, 2.11, 25.31], [-4.01, -0.77, 25.31], [-9.07, 2.45, 24.35], [-5.49, 0.67, 23.94], [-5.32, 2.79, 22.96], [-5.66, -1.45, 22.97], [-3.39, 0.3, 22.94], [-7.59, 1.05, 22.96], [-5.48, 0.68, 22.06], [-9.05, 2.51, 21.5], [-6.7, -0.63, 20.68], [-4.34, 1.98, 20.57], [-6.93, 2.02, 20.62], [-4.03, -0.76, 20.7]], "relaxed_positions_A": [[-8.57, -3.04, 7.68], [-8.57, 0.13, 7.8], [-6.43, -2.09, 8.3], [-6.42, -0.14, 9.88], [-8.57, -2.41, 10.52], [-8.57, 0.73, 10.82], [-8.57, 2.44, 12.64], [-10.71, 0.2, 13.08], [-8.57, -2.05, 13.53], [-8.55, -0.21, 15.15], [-8.62, 2.77, 15.77], [-10.74, 0.46, 16.27], [-10.7, 1.45, 18.45], [-13.35, 0.33, 18.24], [-8.75, 2.69, 19.04], [-6.43, 2.3, 7.68], [-4.29, 0.13, 7.8], [-4.29, 3.25, 8.3], [-2.14, -0.14, 9.88], [-6.43, 2.94, 10.52], [-4.28, 0.73, 10.82], [-4.28, 2.44, 12.64], [-6.42, 0.2, 13.08], [-6.42, 3.3, 13.53], [-4.27, -0.15, 15.13], [-4.25, 2.97, 15.79], [-6.4, 0.88, 15.96], [-6.25, 2.31, 18.22], [-8.22, -0.23, 18.03], [-4.28, 3.9, 19.01], [-2.15, 2.3, 7.68], [-15.0, -5.21, 7.8], [-15.0, -2.09, 8.3], [-14.99, -0.14, 9.88], [-2.14, 2.94, 10.52], [-14.99, -4.62, 10.82], [-14.99, -2.91, 12.64], [-2.14, 0.2, 13.08], [-2.14, 3.3, 13.53], [-2.2, 5.25, 15.11], [-15.03, -2.39, 15.71], [-2.17, 0.77, 16.27], [-2.64, 2.18, 18.36], [-4.55, -0.1, 18.03], [-15.37, -2.68, 18.78], [-12.86, -3.04, 7.68], [-12.86, 0.13, 7.8], [-10.72, -2.09, 8.3], [-10.71, -0.14, 9.88], [-12.85, -2.41, 10.52], [-12.85, 0.73, 10.82], [-10.71, -2.91, 12.64], [-14.99, 0.2, 13.08], [-12.85, -2.05, 13.53], [-12.88, -0.19, 15.21], [-10.68, -2.44, 15.8], [-12.88, -4.41, 15.93], [-13.0, -2.74, 18.35], [-16.96, -0.07, 17.98], [-10.86, -1.18, 18.67], [-15.47, -2.91, 30.75], [-4.05, 4.21, 30.8], [-1.78, 0.93, 30.09], [-14.17, -1.41, 30.08], [-2.02, 3.88, 30.11], [-13.93, -4.36, 30.1], [-4.05, 4.22, 28.99], [-15.47, -2.91, 28.85], [-15.32, -0.81, 27.75], [-0.64, 0.33, 27.75], [-13.41, -3.27, 27.76], [-2.55, 2.79, 27.76], [-15.47, -2.91, 26.75], [-4.05, 4.21, 26.36], [-1.74, 0.99, 25.37], [-14.21, -1.48, 25.37], [-1.96, 3.83, 25.36], [-13.99, -4.32, 25.36], [-4.04, 4.22, 24.41], [-15.47, -2.92, 23.96], [-15.3, -0.8, 22.98], [-0.66, 0.29, 22.97], [-13.38, -3.3, 22.97], [-2.56, 2.78, 22.95], [-15.47, -2.94, 21.97], [-4.03, 4.14, 21.56], [-1.68, 0.93, 20.61], [-14.26, -1.5, 20.67], [-2.01, 3.8, 20.66], [-13.93, -4.3, 20.66], [-10.48, -1.13, 30.75], [-14.05, 0.65, 30.8], [-11.78, -2.64, 30.09], [-9.17, 0.38, 30.08], [-12.01, 0.32, 30.11], [-8.94, -2.58, 30.1], [-14.04, 0.65, 28.99], [-10.48, -1.13, 28.85], [-10.32, 0.98, 27.75], [-10.63, -3.23, 27.75], [-8.41, -1.49, 27.76], [-12.54, -0.77, 27.76], [-10.48, -1.13, 26.75], [-14.04, 0.65, 26.36], [-11.74, -2.58, 25.38], [-9.22, 0.31, 25.38], [-11.96, 0.28, 25.37], [-9.0, -2.54, 25.38], [-14.05, 0.65, 24.39], [-10.48, -1.13, 23.98], [-10.31, 0.99, 22.98], [-10.63, -3.26, 23.01], [-8.39, -1.48, 23.0], [-12.57, -0.8, 23.01], [-10.47, -1.16, 22.03], [-14.02, 0.67, 21.54], [-11.68, -2.49, 20.65], [-9.32, 0.32, 20.65], [-11.93, 0.37, 20.78], [-8.95, -2.47, 20.62], [-5.48, 0.65, 30.75], [-9.05, 2.43, 30.8], [-6.78, -0.85, 30.09], [-4.17, 2.16, 30.08], [-7.02, 2.1, 30.11], [-3.94, -0.8, 30.1], [-9.05, 2.43, 28.99], [-5.48, 0.65, 28.85], [-5.33, 2.76, 27.75], [-5.63, -1.45, 27.75], [-3.41, 0.29, 27.76], [-7.55, 1.01, 27.76], [-5.48, 0.65, 26.75], [-9.05, 2.43, 26.36], [-6.76, -0.79, 25.39], [-4.21, 2.1, 25.39], [-6.96, 2.07, 25.39], [-4.0, -0.76, 25.39], [-9.06, 2.44, 24.42], [-5.48, 0.66, 24.02], [-5.29, 2.78, 23.03], [-5.66, -1.46, 23.03], [-3.38, 0.3, 23.04], [-7.58, 1.04, 23.03], [-5.48, 0.68, 22.12], [-9.04, 2.48, 21.57], [-6.65, -0.64, 20.72], [-4.33, 1.92, 20.62], [-6.93, 2.04, 20.7], [-3.99, -0.8, 20.81]], "largest_force_eV_per_A": 0.079}, "run_times": ["structure search with the learned potential PET-MAD and D3 (150 atoms): 267 s on 16 vCPUs (AMD EPYC).", "r²SCAN+rVV10 relaxation of a slab in our DFT code, 7 runs (60 to 150 atoms): 155 to 926 s each on 16 vCPUs (AMD EPYC).", "r²SCAN+rVV10 single point of a slab in our DFT code, 7 runs (60 to 150 atoms): 39 to 451 s each on 16 vCPUs (AMD EPYC)."]}